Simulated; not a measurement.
{"formula": "Al8SbAs7", "space_group": "F-43m", "property": "Seebeck coefficient against doping and temperature", "of": {"carriers": "electrons"}, "method": {"name": "Boltzmann equation at a constant relaxation time, on r²SCAN's bands with spin–orbit coupling", "program": "The DFT code and BoltzTraP2 26.3.1"}, "notes": ["BoltzTraP2 interpolated the bands from 58 k-points that symmetry leaves distinct, and misses further points near the edges by about 1 meV.", "Each mass is that of one parabolic band with as many electrons and the same conductivity or Seebeck coefficient.", "While one sign of carrier conducts, the coefficient depends on how the relaxation time changes with energy, and not on its length. The second set of values has scattering in proportion to the density of states, which in doped crystals missed measurements by more, nearly always falling short, and sometimes had the wrong sign.", "Doping only moves the Fermi level in the static crystal's bands, which is crude at 10²¹ per cm³. Phonon drag and polarons are left out, and whether the crystal can be so doped or so heated isn't calculated.", "The remaining notes are on the crystal's structure and ground state.", "The gap in r²SCAN is typically 20 to 30% too narrow, by our tests.", "With spin–orbit coupling a gap in r²SCAN is usually too narrow, so it needn't be nearer the real one than the gap without."], "caution": "Some of these results are doubtful; see the notes after them.", "structure": {"cell": {"a": 11.485}, "sites": [["Al", "16e", 0.13, 0.13, 0.13], ["Al", "16e", 0.6246, 0.6246, 0.6246], ["Sb", "4a", 0, 0, 0], ["As", "4b", 0.5, 0.5, 0.5], ["As", "24g", 0.5004, 0.25, 0.25]], "relaxed_in": "r²SCAN", "starting_structure": "an ordered model of a disordered alloy, made by putting other elements into a structure from the Materials Project or the Crystallography Open Database and relaxing it with the learned potential PET-OMat"}, "values": {"net_doping_per_cm3": [1e+18, 1e+19, 1e+20, 1e+21], "seebeck_coefficient_microvolt_per_K": {"300 K": [-327, -148, -49, null], "600 K": [-428, -239, -110, null], "900 K": [-508, -316, -168, null]}, "seebeck_coefficient_with_scattering_by_density_of_states_microvolt_per_K": {"300 K": [-271, -101, -8, null], "600 K": [-360, -171, -30, null], "900 K": [-416, -223, -63, null]}, "conductivity_over_relaxation_time_1e18_per_ohm_m_s": {"300 K": [0.096, 0.91, 6.9, null], "600 K": [0.085, 0.82, 6.8, null], "900 K": [0.076, 0.74, 6.6, null]}, "undoped_seebeck_coefficient_microvolt_per_K": {"600 K": -306, "900 K": -196}, "undoped_seebeck_coefficient_with_scattering_by_density_of_states_microvolt_per_K": {"600 K": -904, "900 K": -613}, "undoped_conductivity_over_relaxation_time_1e18_per_ohm_m_s": {"600 K": 1.8e-05, "900 K": 0.0021}, "undoped_carriers_of_each_sign_per_cm3": {"600 K": 140000000000000.0, "900 K": 1.7e+16}, "fermi_level_above_the_conduction_band_bottom_eV": {"300 K": [-0.03, 0.05, 0.23, null], "600 K": [-0.12, 0.01, 0.21, null], "900 K": [-0.25, -0.06, 0.18, null]}, "conductivity_mass_in_electron_masses": {"300 K": [0.29, 0.31, 0.41, null], "600 K": [0.33, 0.34, 0.42, null], "900 K": [0.37, 0.38, 0.43, null]}, "seebeck_mass_in_electron_masses": {"300 K": [0.27, 0.28, 0.36, null], "600 K": [0.3, 0.31, 0.44, null], "900 K": [0.37, 0.39, 0.52, null]}, "highest_power_factor_over_relaxation_time_1e10_W_per_m_K2_s": {"300 K": 4.9, "600 K": 18, "900 K": 39}, "doping_at_that_power_factor_per_cm3": {"300 K": 6e+20, "600 K": 6e+20, "900 K": 7e+20}, "seebeck_coefficient_at_that_power_factor_microvolt_per_K": {"300 K": -37, "600 K": -71, "900 K": -99}, "with_a_coefficient_of_at_least_100_microvolt_per_K": {"highest_power_factor_over_relaxation_time_1e10_W_per_m_K2_s": {"300 K": 2.0, "600 K": 11, "900 K": 39}, "doping_at_that_power_factor_per_cm3": {"300 K": 1e+19, "600 K": 2e+20, "900 K": 7e+20}, "seebeck_coefficient_at_that_power_factor_microvolt_per_K": {"300 K": -133, "600 K": -100, "900 K": -100}}, "gap_of_these_bands_eV": 1.25}, "ground_state": {"method": "r²SCAN", "program": "dft", "energy_above_hull_meV_per_atom": 20, "magnetic_order": "none"}, "notes_on_the_results": {"notes": ["The bands have a gap of 1.25 eV, against a gap of 1.38 eV without spin–orbit coupling.", "Within 0.3 eV of their bottom, the conduction bands have minima at Γ (one valley) and at Γ (one valley, shared by 2 bands, 0.29 eV higher).", "The undoped values hang on the gap, and the coefficient above all on the assumption that electrons and holes have the same relaxation time. At 600 and 900 K they hold only for a perfect crystal, since a real one's defects can outnumber so few carriers. At 600 K the coefficient can be tens of μV/K off, since the sums count no state over 18 kT from the Fermi level. At 300 K the gap is too wide for the sums to give them.", "A null Seebeck coefficient at one doping is where the Fermi level would lie over 0.5 eV beyond the gap, which wasn't calculated.", "The highest power factor is sought among the dopings of 10¹⁷ to 10²¹ per cm³ that give the coefficient the carriers' own sign, and leave the Fermi level within 0.5 eV of the gap. At 300, 600 and 900 K it is still rising at one of those limits. At 300, 600 and 900 K its coefficient is under 100 μV/K in size, so the carriers' own conduction of heat would leave a poor thermoelectric."], "on_the_method": {"known_error": "In our only tests with gaps over 1 eV in r²SCAN, on three oxides and TiCoSb, whose gaps reach 2.2 eV, it fell short of all 14 measured coefficients, typically by a third."}}, "run_times": {"this_property": ["r²SCAN+SOC single point with band energies, 3 runs (16 atoms, 3×3×3 k-mesh): from 14 s (bands at 10 k-points) to 32 s (bands at 38 k-points) on 16 vCPUs (AMD EPYC), summing to 67 s.", "r²SCAN+SOC single point with band energies (16 atoms, 3×3×3 k-mesh, bands at 2 k-points): 18 s on 4 vCPUs (AMD EPYC).", "BoltzTraP2, band interpolation and Boltzmann transport (16 atoms, 36 bands, 58 irreducible k-points): 11 s on 4 vCPUs (AMD EPYC).", "BoltzTraP2, band interpolation and search for valleys (16 atoms, 36 bands, 58 irreducible k-points): 11 s on 4 vCPUs (AMD EPYC).", "Together these used 21 vCPU-minutes."]}}